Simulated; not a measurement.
{"formula": "YAg2ScS4", "space_group": "P2/m", "property": "refractive index and optical absorption", "method": {"name": "r²SCAN by independent particles, moved to HSE06's gap, without excitons, local fields, phonons or spin–orbit coupling", "program": "dft", "known_error": "In our tests on 54 crystals with direct gaps over 1.2 eV, it missed the refractive index measured below the gap by 3% on average, while Abbe numbers were about a quarter too high, and absorption near the edge was often only half the measured."}, "notes": ["The onsets share the error of HSE06's gap. In our tests on 80 compounds of Cu or Ag, HSE06 missed the measured gap by 0.35 eV on average, and was usually too narrow.", "Coordinates of k are in the reciprocal axes of the conventional cell.", "The remaining notes are on the crystal's structure and ground state.", "r²SCAN puts Cu's and Ag's filled d levels too high, so such a compound's gap is typically 0.6 to 1.1 eV too narrow, and can close."], "structure": {"cell": {"a": 6.747, "b": 3.89, "c": 6.716, "beta": 111.45}, "sites": [["Ag", "1a", 0, 0, 0], ["Ag", "1e", 0.5, 0.5, 0], ["Y", "1f", 0, 0.5, 0.5], ["Sc", "1g", 0.5, 0, 0.5], ["S", "2m", 0.2641, 0, 0.7333], ["S", "2n", 0.2598, 0.5, 0.269]], "relaxed_in": "r²SCAN", "starting_structure": "a calculated one from the Alexandria database"}, "values": {"refractive_index_at_long_wavelengths": 2.61, "electronic_permittivity": 6.79, "refractive_index_at_589_nm": 2.8, "refractive_index_at_589_nm_by_polarisation": {"nearly perpendicular to the ab plane": 2.72, "at 3° from a": 2.8, "along b": 2.86}, "birefringence_at_long_wavelengths": 0.1, "birefringence_at_589_nm": 0.142, "abbe_number": null, "onset_of_direct_absorption_at_1_per_μm_eV": 2.97, "onset_above_band_gap_eV": 0.47, "onset_of_direct_absorption_at_10_per_μm_eV": 3.27, "direct_absorption_at_589_nm_per_μm": 0, "efficiency_of_an_ideal_solar_cell_0.5_μm_thick_by_direct_absorption_percent": 4.9}, "ground_state": {"method": "r²SCAN", "program": "dft", "energy_above_hull_meV_per_atom": 45, "magnetic_order": "none"}, "notes_on_the_results": {"notes": ["Every transition is moved up by 0.78 eV, which makes the least direct gap 2.58 eV, as in HSE06. The band gap in HSE06 is 2.51 eV, and without phonons nothing is absorbed between the two.", "The transition across r²SCAN's least direct gap, at the zone-boundary point k = (0, 0, 0.5), is weak: its Kane energy 2|p|²/m is 0.08 eV, as a mean over polarisations. The first transition at that point whose mean Kane energy is 1 eV or more lies 0.69 eV higher.", "Direct absorption that is under 1 per μm, but can still matter in a thick piece, begins at the least direct gap of 2.58 eV.", "Some polarisation reaches 1 per μm at 2.93 eV, and at 3.10 eV all of them do, a spread of 0.16 eV. The first polarisation lies along b and the last at 43° from a, 90° apart.", "Up to 10 eV, the mean ε₂, smoothed, has peaks of 10 at 5.6 eV and 9.4 at 6.7 eV.", "The mean index rises by 0.1808 from 656 to 486 nm, for an Abbe number of 9.9, which doesn't count, since the crystal absorbs at or near those wavelengths.", "Sunlight (AM1.5G) offers 6.1 mA/cm² above the band gap of 2.51 eV, of which a film 500 nm thick on a mirror, with no reflection at its front, absorbs 2.4 by direct transitions. With only the radiative loss of a perfect absorber with that gap, a film's efficiency would be 4.9%."]}, "run_times": {"this_property": ["HSE06 single point with band energies (8 atoms, 54 k-points, bands at 7 k-points): 18 s on 16 vCPUs (AMD EPYC).", "r²SCAN single point with independent-particle optics, 2 runs (8 atoms, 96 k-points): 18 s (1 k-point for the optics, 24 empty bands) and 9.6 min (42 empty bands) on 4 vCPUs.", "Together these used 44 vCPU-minutes."]}}